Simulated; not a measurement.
{"fragment": "SiBr3Cl", "formula": "SiBr3Cl", "face": "tetragonal MoSi₂(112)", "about": "Part of a network of reactions for the thermal atomic layer deposition of MoSi2 on itself. The slab was cut from the crystal at rev-vdW-DF2's lattice (a = 3.215, c = 7.867 Å), and is 8.3 Å thick, with its lowest 57% of atoms held and Si outermost. In rev-vdW-DF2 it had the lowest surface energy of 19 endings of 9 low-index faces that aren't polar, each in its smallest cell, at chemical potentials midway between those of the film's equilibria with its two neighbouring solids. In rev-vdW-DF2's tests of this slab with Cl, CO and an adatom, a finer k-mesh than the energies' moved an energy of adsorption by up to 0.02 eV (1.8%), a wider cell (where the site was the same) by 0.03 eV (2.3%), and more held layers by 0.09 eV (7.4%), where the percentages are of those energies' mean size. Its outer atoms shift off their symmetric places, in patterns that lie within 0.02 eV a cell of one another. The film is taken to be this form of the crystal, though it may grow in another, or be amorphous.", "method": "Plane-wave PAW DFT. rev-vdW-DF2 made the structures and vibrations, from starts that learned potentials proposed, and r²SCAN+rVV10, optB88-vdW and RPBE are single points on those structures. optB88-vdW is close kin to rev-vdW-DF2, so their agreement shows little, and RPBE has no dispersion, so it binds large fragments too weakly. A star marks what is adsorbed. Each fragment is alone in its cell on a clean face, where a film that grows is crowded and rough. Energies are electronic, with no zero-point energy unless they say so. The slab is Mo24Si60, with its lowest 48 atoms held, in a cell of 1.24 nm² by 27.5 Å, with a dipole correction. Its k-mesh is 2×2 shifted for structures and 3×3 for energies, which are extrapolated from a Gaussian smearing of 0.2 eV. Each energy had a search for lower electronic states. rev-vdW-DF2's also tested for a magnet, and the other methods have spin only where it found one. Free molecules and solids were relaxed in rev-vdW-DF2 too, in cells and meshes of their own, and each method has one cutoff for them and the slab. Atoms count as bonded within 1.22 times the sum of their covalent radii plus 0.1 Å, and hollows of different stacking aren't told apart. Wavenumbers are with the slab held still, so by the reduced mass the stretch of a bond to one of its atoms is too low, by up to about half where that atom is much the lighter.", "search": "The learned potential PET-MAD relaxed 112 starts, which were made by bringing the free molecule down onto the face, so a form that lies behind a barrier isn't among them. It then tried 96 changes to the lowest. Another learned potential relaxed 144 more starts. DFT relaxed 5 of the proposed structures.", "known_errors": ["Against 9 binding energies of H, O and small molecules on Ru, Rh and Ir, derived from measurements, the mean absolute error was 0.33 eV (29% of the mean size) in rev-vdW-DF2, 0.49 (43%) in r²SCAN+rVV10, 0.33 (29%) in optB88-vdW and 0.29 (25%) in RPBE. In rev-vdW-DF2, all of them were too strong. RPBE's error is mostly that of NH₃ and two alkanes, which it binds too weakly or not at all. In rev-vdW-DF2, 7 differences between them of over 0.2 eV (0.61 on average) were 25% off, and 100% had the right sign. So rev-vdW-DF2 missed our pass mark (0.2 eV and 25%, with differences under 50% off and 85% right in sign). Trends between faces are barely tested. No measured case had a halogen, a precursor or a large ligand, or was on Mo or a compound.", "A random 75 early fragments were searched again, about three times as hard and from another seed. In rev-vdW-DF2 that found a state over 0.1 eV lower (3% of a mean formation energy) in 6 of them, by at most 0.8 eV. The larger ones among them had had about 50 to 65 starts on PET-MAD, where later ones have 112."], "adsorption_energy_eV": {"reaction": "SiBr3Cl(g) → SiBr3Cl*", "rev-vdW-DF2": -0.53, "r²SCAN+rVV10": -0.55, "optB88-vdW": -0.64, "RPBE": 0.26, "range": "0.90 eV, 182% of their mean size (0.11 eV without RPBE)", "signs": "differ, but only by RPBE's"}, "formation_energy_eV": {"reaction": "HCl(g) + SiH4(g) + 3 HBr(g) → SiBr3Cl* + 4 H2(g)", "rev-vdW-DF2": -3.55, "r²SCAN+rVV10": -3.72, "optB88-vdW": -3.76, "RPBE": -2.39, "range": "1.37 eV, 41% of their mean size (0.21 eV without RPBE)", "signs": "agree"}, "desorption": {"about": "Whole, by detailed balance with an ideal gas, assuming that every collision sticks with no barrier, on 15 sites a nm². It may react sooner. The adsorbate's atoms vibrate harmonically on a rigid slab, with imaginary modes and those under 50 cm⁻¹ raised to that, which understates the entropy of what is loosely bound.", "°C": [200, 300, 400], "rev-vdW-DF2_zero_point_change_on_adsorbing_eV": 0.02, "free_energy_of_adsorption_at_10_Pa_eV": {"rev-vdW-DF2": [0.78, 1.04, 1.29], "r²SCAN+rVV10": [0.76, 1.02, 1.27], "optB88-vdW": [0.67, 0.93, 1.18]}, "log10_rate_constant_per_s": {"rev-vdW-DF2": [12.0, 12.8, 13.3], "r²SCAN+rVV10": [11.8, 12.6, 13.1], "optB88-vdW": [10.8, 11.8, 12.4], "range": [1.2, 1.0, 0.9]}, "unbound_at_this_structure_or_too_weakly_bound_for_a_rate_in": ["RPBE"]}, "in_rev-vdW-DF2": {"bonded": "no bond to the slab", "bonds_to_the_slab_Å": "none, and the nearest contact is 3.36 Å", "own_bonds_Å": {"Cl1–Si2": 2.04, "Si2–Br3": 2.21, "Si2–Br4": 2.22, "Si2–Br5": 2.21}, "bader_charge_e": -0.02, "bader_charges_e": {"Cl1": -0.71, "Si2": 2.57, "Br3": -0.63, "Br4": -0.62, "Br5": -0.63}, "work_function_eV": {"clean": 4.58, "with_it": 4.43}, "largest_move_of_a_slab_atom_Å": 0.04, "wavenumbers_cm-1": "6 10 11 26 29 35 91 92 142 147 147 260 450 463 560", "structure_Å": "Cl1 0.00 0.00 5.83; Si2 0.16 0.13 3.80; Br3 0.87 -1.80 2.99; Br4 1.64 1.71 3.30; Br5 -1.80 0.69 2.94"}, "run_times": ["a search for a fragment's poses with the learned potential PET-MAD (89 atoms): 658 s on 16 vCPUs (AMD EPYC).", "relaxations with a learned potential, and not DFT (89 atoms): 6 s on one shared H100.", "rev-vdW-DF2 relaxation of a slab, 6 runs (84 to 89 atoms): 23 to 230 s each on 16 vCPUs (AMD EPYC).", "rev-vdW-DF2 single point on a slab, with a search for lower electronic states, 3 runs (84 to 89 atoms): 18 to 281 s each on 16 vCPUs (AMD EPYC).", "r²SCAN+rVV10 single point on a slab, with a search for lower electronic states, 2 runs (84 to 89 atoms): 123 to 192 s each on 16 vCPUs (AMD EPYC).", "optB88-vdW single point on a slab, with a search for lower electronic states, 2 runs (84 to 89 atoms): 34 to 58 s each on 16 vCPUs (AMD EPYC).", "RPBE single point on a slab, with a search for lower electronic states, 2 runs (84 to 89 atoms): 23 to 49 s each on 16 vCPUs (AMD EPYC).", "rev-vdW-DF2 force constants of an adsorbate by finite differences in the DFT code (89 atoms): 475 s on 16 vCPUs (AMD EPYC)."]}